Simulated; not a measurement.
{"formula": "Ca3RuO6", "space_group": "P2_1/c", "property": "effective masses", "method": {"name": "HSE06 without spin–orbit coupling or phonons, as the bare bands' conductivity masses, averaged over each edge's carriers at 300 K", "program": "dft", "known_error": "We have no test on magnets or on bands so narrow or on so narrow a gap, and in our tests on 15 crystals without moments and with gaps over 1 eV, HSE06's electron masses were typically 10% from the measured ones, while holes' are less sure."}, "notes": ["Coordinates of k are in the reciprocal axes of the conventional cell.", "The remaining notes are on the crystal's structure and ground state.", "Without a U, r²SCAN can turn an insulating oxide or halide with moments into a metal.", "r²SCAN can give a metal moments that are too large, or that the real one lacks, and can choose the wrong order."], "caution": "Some of these results are doubtful; see the notes after them.", "values": {"electron_mass_mₑ": 2.0, "electron_mass_in_the_lightest_direction_mₑ": 1.4, "electron_mass_in_the_heaviest_direction_mₑ": 7.4, "electron_density_of_states_mass_mₑ": 1.3, "effective_density_of_conduction_states_at_300_K_per_cm3": 3.8e+19, "hole_mass_mₑ": 4.0, "hole_mass_in_the_lightest_direction_mₑ": 2.0, "hole_mass_in_the_heaviest_direction_mₑ": 13, "hole_density_of_states_mass_mₑ": 5.1, "effective_density_of_valence_states_at_300_K_per_cm3": 2.8e+20}, "structure": {"cell": {"a": 5.511, "b": 5.788, "c": 9.641, "beta": 124.73}, "sites": [["Ca", "2a", 0, 0, 0], ["Ca", "4e", 0.2657, 0.0632, 0.7461], ["Ru", "2d", 0.5, 0, 0.5], ["O", "4e", 0.1592, 0.0478, 0.2749], ["O", "4e", 0.2735, 0.6791, 0.0555], ["O", "4e", 0.4009, 0.2242, 0.0688]], "relaxed_in": "r²SCAN", "starting_structure": "a guess, made by putting other elements into another crystal's structure, and relaxing or resizing it with learned potentials"}, "ground_state": {"method": "r²SCAN", "program": "dft", "energy_above_hull_meV_per_atom": 8, "magnetic_order": "ferromagnetic"}, "notes_on_the_results": {"notes": ["Electrons at 300 K, from the DFT code's levels in HSE06, without spin–orbit coupling, which isn't set up here for magnets. The sums are on a k-mesh of 960 points, which is filled where there are carriers. HSE06's levels were found at 179 distinct points, and give a gap of 0.95 eV. The electrons lie in one valley at Γ.", "Over all their valleys, the conductivity mass is 1.36 mₑ at 25° from the normal to the bc plane, 1.50 along b and 7.39 at 25° from c, with a harmonic mean of 1.95. The density-of-states mass is 1.33 mₑ, and so the complexity factor is 0.6, which is that mass over the conductivity mass's harmonic mean in all three directions, both unrounded, to the power 3/2. Among the calculated states within 0.1 eV of the edge, the next band of its spin lies at least 0.30 eV higher at the same wavevector.", "The electrons' edge is of the majority spin. The density-of-states mass is that of one band with both spins which would hold as many carriers. The masses are averaged over any magnetic domains, with the moments held in their order, which a real crystal may have lost at 300 K.", "Holes at 300 K, from the DFT code's levels in HSE06, without spin–orbit coupling, which isn't set up here for magnets. The sums are on a k-mesh of 960 points, which is filled where there are carriers. HSE06's levels were found at 438 distinct points, and give a gap of 0.95 eV. The holes lie in one valley that takes in k = (0.5, 0.32, 0) and the points equivalent to it. The valley that holds the edge is spread out in k, with states within 26 meV of the edge up to 0.42 Å⁻¹ from it.", "Over all their valleys, the conductivity mass is 2.04 mₑ at 3° from a, 5.76 at 3° from the normal to the ab plane and 12.7 along b, with a harmonic mean of 4.04. The density-of-states mass is 5.05 mₑ, and so the complexity factor is 1.4, which is that mass over the conductivity mass's harmonic mean in all three directions, both unrounded, to the power 3/2. Somewhere among the calculated states within 0.1 eV of the edge, the band meets the next of its spin.", "The holes' edge is of the majority spin. The density-of-states mass is that of one band with both spins which would hold as many carriers. The masses are averaged over any magnetic domains, with the moments held in their order, which a real crystal may have lost at 300 K.", "HSE06 can hold up moments and open a false gap in a compound of a 4d or 5d metal that is really a metal, as many ruthenates and molybdates are.", "Real carriers in bands so narrow often hop as small polarons, which are left out.", "The remaining notes are on the crystal's structure and ground state.", "The ground state leaves out spin–orbit coupling, which is strong on Ru, and can change or remove the moments, and with them the order and any gap."]}, "run_times": {"this_property": ["HSE06 single point with band energies, 88 runs (20 atoms, 75 k-points, spin-polarised): from 1.7 min (bands at 8 k-points) to 3.2 min (bands at 7 k-points) on 16 vCPUs (AMD EPYC), summing to 3.4 h.", "PBEsol+U single point, 6 runs (20 atoms, 12 k-points, spin-polarised): 6 to 7 s each on 4 vCPUs (AMD EPYC), summing to 38 s.", "PBEsol+U search for the lowest filling of the orbitals (20 atoms, 12 k-points, spin-polarised, light settings): 53 s on 4 vCPUs (AMD EPYC).", "HSE06 single point with band energies (20 atoms, 75 k-points, bands at 9 k-points, spin-polarised): 12 min on 16 vCPUs (AMD EPYC).", "Together these used 58 vCPU-hours."]}}